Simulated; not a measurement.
{"formula": "V3(PO4)2", "space_group": "P-1", "property": "effective masses", "method": {"name": "r²SCAN+U without spin–orbit coupling or phonons, as the bare bands' conductivity masses, averaged over each edge's carriers at 300 K", "program": "The DFT code and BoltzTraP2 26.3.1"}, "notes": ["A carrier's mass is the harmonic mean over directions.", "The distance to the next band is the least at one k-point, among the states within 0.1 eV of the edge.", "The moments are held in their order, which a real crystal may have lost at 300 K. Another order, even of nearly the same energy, can halve or double a heavy mass.", "Values are capped at 50 mₑ. A heavier mass is only rough, and the interpolation's noise can make it far too light.", "These masses can depend strongly on the U, and with the same U two codes differed by a quarter in one of our tests. Real carriers in such a crystal may hop as small polarons, which are left out.", "The remaining notes are on the crystal's structure and ground state.", "In our tests on oxides, the gap in r²SCAN with a U missed measured ones by 0.5 eV on average, and was about as often too wide as too narrow.", "r²SCAN+U can choose the wrong magnetic order, or give one to a crystal that really has none."], "caution": "Some of these results are doubtful; see the notes after them.", "structure": {"cell": {"a": 8.647, "b": 9.225, "c": 9.473, "alpha": 116.65, "beta": 92.74, "gamma": 113.2}, "sites": [["V", "2i", 0.0068, 0.2711, 0.0352], ["V", "2i", 0.0712, 0.3464, 0.3904], ["V", "2i", 0.1148, 0.1789, 0.6495], ["V", "2i", 0.3956, 0.4758, 0.2354], ["V", "2i", 0.4026, 0.7992, 0.8243], ["V", "2i", 0.4811, 0.1085, 0.6726], ["P", "2i", 0.1752, 0.6874, 0.4323], ["P", "2i", 0.2357, 0.0603, 0.8948], ["P", "2i", 0.2773, 0.562, 0.9467], ["P", "2i", 0.3161, 0.1722, 0.3999], ["O", "2i", 0.0054, 0.7018, 0.4233], ["O", "2i", 0.072, 0.8803, 0.8452], ["O", "2i", 0.1179, 0.3746, 0.8867], ["O", "2i", 0.1299, 0.0387, 0.3868], ["O", "2i", 0.1587, 0.5101, 0.2793], ["O", "2i", 0.191, 0.652, 0.5786], ["O", "2i", 0.2219, 0.2196, 0.0339], ["O", "2i", 0.2216, 0.7051, 0.9574], ["O", "2i", 0.2467, 0.0785, 0.7418], ["O", "2i", 0.307, 0.3228, 0.3729], ["O", "2i", 0.3272, 0.855, 0.4516], ["O", "2i", 0.3776, 0.5454, 0.8131], ["O", "2i", 0.3918, 0.6252, 0.1121], ["O", "2i", 0.4016, 0.0543, 0.9497], ["O", "2i", 0.4089, 0.0795, 0.2845], ["O", "2i", 0.4154, 0.2602, 0.5823]], "relaxed_in": "r²SCAN+U (U = 1 eV on V)", "starting_structure": "a calculated one from the Materials Project"}, "values": {"electron_mass_mₑ": 4.9, "electron_masses_by_direction_mₑ": {"at 24° from [111]": 2.4, "at 4° from a": 5.8, "at 13° from [01−1]": 35}, "electron_density_of_states_mass_mₑ": 3.1, "effective_density_of_conduction_states_at_300_K_per_cm3": 1.3e+20, "distance_to_the_next_conduction_band_of_its_spin_eV": 0.02, "hole_mass_mₑ": "over 50", "hole_masses_by_direction_mₑ": {"at 9° from [1−1−1]": "over 50", "at 17° from [111]": "over 50", "at 13° from [01−1]": "over 50"}, "hole_density_of_states_mass_mₑ": 24, "effective_density_of_valence_states_at_300_K_per_cm3": 3e+21, "distance_to_the_next_valence_band_of_its_spin_eV": 0.0}, "ground_state": {"method": "r²SCAN+U", "program": "dft", "energy_above_hull_meV_per_atom": 49, "magnetic_order": "antiferromagnetic"}, "notes_on_the_results": {"notes": ["Holes: 180 mₑ at 9° from [1−1−1], 270 at 17° from [111] and 710 at 13° from [01−1], with a harmonic mean of 280. Their density-of-states mass, with all bands and valleys, is 24.3 mₑ. At the edge's own wavevector, the next band of its spin lies 0.01 eV lower. Among the states within 0.1 eV of the edge, that vertical distance falls to zero.", "The magnetic cell is twice as large as the crystal's primitive cell. That folds the bands, so the next band can be the same one, brought from another wavevector.", "A check of the slopes at some points suggests that the interpolation makes the holes about 12% too heavy.", "The remaining notes are on the crystal's structure and ground state.", "Another structure of this formula, one from the Materials Project in space group P2_1/c, lies 26 meV per atom below the crystal."], "on_the_method": {"known_error": "We have no test on magnets or on bands as narrow as its electrons' and holes', whose masses depend strongly on the functional and the U, and whose real carriers often hop as small polarons."}}, "run_times": {"this_property": ["r²SCAN+U single point with band energies, 7 runs (104 atoms, 40 k-points, spin-polarised): from 94 s (bands at 1 k-point) to 8.2 min (bands at 31 k-points) on 16 vCPUs, summing to 43 min.", "BoltzTraP2, band interpolation and Boltzmann transport (104 atoms, 58 bands, 104 irreducible k-points): 5 s on 4 vCPUs (AMD EPYC).", "Together these used 12 vCPU-hours."]}}